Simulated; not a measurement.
{"formula": "TiFeRhAl", "space_group": "F-43m", "property": "band gap", "method": {"name": "HSE06, without phonons or spin–orbit coupling, but for the values that name the coupling", "program": "dft", "known_error": "In our tests on eight compounds of Cr, Fe, Co or Ni without moments, HSE06's gap was always wider than the measured one, by 0.5 to 2.3 eV, about as much as it lay above plain r²SCAN's."}, "notes": ["In our tests on eight semiconductors of Ru or Ir, HSE06's gaps were 0.3 eV wider than measured on average, and r²SCAN's were the nearer in six.", "Coordinates of k are in the reciprocal axes of the conventional cell."], "values": {"band_gap_eV": 1.29, "gap_type": "direct", "valence_top_at": "Γ", "conduction_bottom_at": "Γ", "least_direct_gap_eV": 1.29, "band_gap_with_spin_orbit_eV": 1.28}, "structure": {"cell": {"a": 5.924}, "sites": [["Ti", "4a", 0, 0, 0], ["Fe", "4c", 0.25, 0.25, 0.25], ["Rh", "4d", 0.75, 0.75, 0.75], ["Al", "4b", 0.5, 0.5, 0.5]], "relaxed_in": "r²SCAN", "starting_structure": "a calculated one from the Open Quantum Materials Database"}, "ground_state": {"method": "r²SCAN", "program": "dft", "energy_above_hull_meV_per_atom": 0, "band_gap_eV": 0.38, "magnetic_order": "none"}, "notes_on_the_results": {"notes": ["The conduction bands are as low at a point near k = (0.57, 0, 0), to within 0.01 eV.", "The gap with spin–orbit coupling is HSE06's, less the 0.01 eV that the coupling takes from the gap in r²SCAN on this structure."]}, "run_times": {"this_property": ["HSE06 single point with band energies (4 atoms, 7×7×7 k-mesh, bands at 4 k-points): 13 s on 16 vCPUs (AMD EPYC).", "r²SCAN+SOC single point with band energies (4 atoms, 7×7×7 k-mesh, with a search for the band edges over many further k-points): 11 s on 4 vCPUs (AMD EPYC).", "Together these used 4.2 vCPU-minutes.", "Of these, the runs added for a study of the band edges with spin–orbit coupling (methods run: r²SCAN+SOC) used 44 vCPU-seconds.", "A calculation may also rest on runs that weren't added for it."]}}